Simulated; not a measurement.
{"formula": "KLiGeCl4", "space_group": "P2_1/m", "property": "spin–orbit splittings at the band edges", "method": {"name": "r²SCAN with spin–orbit coupling", "program": "dft", "known_error": "In our tests on 11 semiconductors with no atom heavier than tellurium, r²SCAN's split-off energies were typically 5% under the measured ones (in Carrier and Wei, arXiv:cond-mat/0403409), while its gaps are usually too narrow, and its spin splittings have had only one test against measurement (Sakano et al., arXiv:1205.3005)."}, "notes": ["The bands, and so the gap, were made self-consistent with spin–orbit coupling, with no atom moved.", "The crystal has an inversion, which with time reversal keeps every level twofold, so no band's spins are split.", "Coordinates of k are in the reciprocal axes of the conventional cell.", "The remaining notes are on the crystal's structure and ground state.", "The gap of a halide in r²SCAN+rVV10 is typically 25 to 35% too narrow, by our tests."], "caution": "The crystal's structure or ground state is in some doubt; see the notes after the results.", "values": {"r²SCAN_gap_without_the_coupling_eV": 3.6, "r²SCAN_gap_with_the_coupling_eV": 3.6, "valence_top_at": "zone-boundary point k = (0.5, 0, 0)", "conduction_bottom_at": "zone-boundary point k = (0.5, 0, 0)", "valence_spin_splitting_meV": 0, "valence_spin_splitting_coefficient_α_eV_Å": 0, "conduction_spin_splitting_meV": 0, "conduction_spin_splitting_coefficient_α_eV_Å": 0}, "structure": {"cell": {"a": 5.633, "b": 6.819, "c": 10.03, "beta": 114.44}, "sites": [["K", "2e", 0.1842, 0.25, 0.4285], ["Li", "2e", 0.7405, 0.25, 0.8046], ["Ge", "2e", 0.3875, 0.25, 0.0599], ["Cl", "2e", -0.033, 0.25, 0.0701], ["Cl", "2e", 0.812, 0.25, 0.5995], ["Cl", "4f", 0.5659, 0.0092, 0.2374]], "relaxed_in": "r²SCAN+rVV10", "starting_structure": "a calculated one from the Alexandria database"}, "ground_state": {"method": "r²SCAN+rVV10", "program": "dft", "energy_above_hull_meV_per_atom": 65, "magnetic_order": "none"}, "notes_on_the_results": {"notes": ["Without the coupling, neither edge is a threefold level that lies clear of the other bands, so no split-off energy is given.", "The remaining notes are on the crystal's structure and ground state.", "The crystal's relaxation moved far from the starting structure."]}, "run_times": {"this_property": ["r²SCAN single point (14 atoms, 30 k-points): 8 s on 4 vCPUs (Intel Xeon).", "r²SCAN single point (14 atoms, 120 k-points): 8 s on 16 vCPUs (Intel Xeon).", "r²SCAN single point with band energies (14 atoms, 30 k-points, bands at 77 k-points): 17 s on 16 vCPUs (Intel Xeon).", "r²SCAN single point with band energies (14 atoms, 30 k-points, bands at 5 k-points): 12 s on 4 vCPUs (Intel Xeon).", "r²SCAN+SOC single point with band energies (14 atoms, 30 k-points, with a search for the band edges over many further k-points): 42 s on 16 vCPUs (Intel Xeon).", "Together these used 19 vCPU-minutes."]}}